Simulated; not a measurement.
{"formula": "Cu2CdSiSe3S", "space_group": "Cm", "property": "point defect", "of": {"defect": "V on Cu's site"}, "method": {"name": "DD-RSH-CAM supercell at one k-point, with the atoms held where r²SCAN left them after a search in PBEsol, and corrected for its size", "program": "VASP 6.6.1, with our DFT code for the band gap and the permittivities, and pydefect 0.10.1 for the correction", "known_error": "Only four levels of V to Ni in semiconductors were checked, which were 0.5 eV from measured ones on average and up to 1.2."}, "notes": ["Charges from +4 to −2 were calculated, in a supercell of 48 atoms whose images lie 10.4 Å apart. There, at one mean-value k-point, away from Γ, VASP relaxed 42 defect structures with PBEsol, and then, with r²SCAN, the best at each charge that the defect held. A relaxation stops, often at its first step in the second functional, once it is predicted to gain under 4 meV more in the first or 8 meV in the second, and that gain is counted. One that runs out of steps may have up to 50 meV left. The size correction (after Kumagai and Oba) uses a static permittivity of 10.1 to 11.2 by axis.", "VASP then ran DD-RSH-CAM on five of the defect's structures and on the perfect cell, with the atoms held. Those are the states that were stable in r²SCAN or might become so, with any other spin that lay lowest in PBEsol but that neither of the two could hold, and the hybrid hasn't tested any other charge. The valence-band top is the perfect cell's highest level, moved by r²SCAN's step from its k-point to the true top, and the gap of 2.2 eV is DD-RSH-CAM's by our DFT code. DD-RSH-CAM's share of exact exchange falls from 100% at short range to 12% at long range, which is the inverse of the crystal's electronic permittivity, and is half way between at 0.4 Å. In our tests DD-RSH-CAM gives Cu₂O its measured gap, but makes those of CuCl, CuBr and CuI 0.5 to 0.8 eV too wide.", "Where V has a partly filled d or f shell, its levels are less sure, since its structures and spins come from semilocal functionals, and a hybrid too can misplace such a shell.", "Only the nearest neighbours are listed, so longer bonds may be left out.", "The remaining notes are on the crystal's structure and ground state.", "r²SCAN puts Cu's and Ag's filled d levels too high, so such a compound's gap is typically 0.6 to 1.1 eV too narrow, and can close."], "caution": "Some of these results are doubtful; see the notes after them.", "values": {"host_band_gap_eV": 2.19}, "structure": {"cell": {"a": 7.996, "b": 8.022, "c": 6.658, "beta": 126.3}, "sites": [["Cu", "4b", 0, 0.2357, 0], ["Cd", "2a", 0.4883, 0, 0.4791], ["Si", "2a", 0.9994, 0, 0.4806], ["Se", "2a", 0.6423, 0, 0.2172], ["Se", "4b", 0.1274, 0.2235, 0.7484], ["S", "2a", 0.0897, 0, 0.2321]], "relaxed_in": "r²SCAN", "starting_structure": "a calculated one from the Open Quantum Materials Database"}, "ground_state": {"method": "r²SCAN", "program": "our DFT code", "energy_above_hull_meV_per_atom": 7, "magnetic_order": "none"}, "notes_on_the_results": {"notes": ["A charge of +4 isn't counted, since its last carriers may belong to the host, and stay near the defect only in so small a cell. But it may be a real state of the defect.", "As the Fermi level rises through the gap, the defect's charge seems to go from +4 to +1, then 0. (+4/+1) isn't settled: at a charge of +3, a further electron may well be held like the one before it, but this method can't show by how much. Whatever that state's energy, the charges +4 and +2 cross 1.19 eV above the valence-band top and 1.00 eV below the conduction-band bottom. The charge of +1 may not be stable at all, since the state at a charge of +3 may lie lower. (+1/0) isn't settled: at a charge of 0, a further electron may well be held like the one before it, but this method can't show by how much. It isn't known whether the defect can turn negative.", "Counting from the valence-band top, the study from r²SCAN's energies, in HSE06's gap of 1.7 eV, has (+2/+1) at 0.40 eV; (+1/0) at 1.63 eV. That puts (+2/+1) 1.27 eV and (+1/0) 0.04 eV below HSE06's conduction-band bottom.", "At a charge of +4, with four unpaired electrons and 93% of the atoms' spin on one V and two Cu, it has 1 S at 2.33 Å and 3 Se at 2.46 Å, where Cu had 1 S at 2.27 Å and 3 Se at 2.43 Å. At a charge of +1, with three unpaired electrons and 96% of the atoms' spin on one V, it has 1 S at 2.40 Å and 3 Se at 2.54 Å, where Cu had 1 S at 2.27 Å and 3 Se at 2.43 Å.", "At a charge of +4, DD-RSH-CAM leaves a force of 0.8 eV/Å, net of any in the perfect cell, on an atom, so that state might gain up to some tenths of an eV by relaxing.", "These further numbers aren't settled. By DD-RSH-CAM's own states, at +4, +2, +1, 0 and −1, (+4/+1) lies 0.80 eV above the valence-band top, and (+1/0) lies 0.22 eV inside the conduction band."]}, "run_times": {"this_property": ["Our DFT code, r²SCAN DFPT permittivity and Born charges with their ground state (8 atoms, 128 k-points, 432-point k-mesh for the density and further k-points of its own for the field's response): 93 s on 16 vCPUs (AMD EPYC).", "Our DFT code, RPA@r²SCAN dielectric matrix at one q-point with its ground state (8 atoms, 4 k-points, 718 empty bands, 150 eV screening cutoff): 24 s on 16 vCPUs (Intel Xeon).", "Our DFT code, DD-RSH-CAM single point (8 atoms, 100 k-points): 99 s on 16 vCPUs (Intel Xeon).", "Our DFT code, DD-RSH-CAM's screened stand-in single point with band energies (8 atoms, 100 k-points, bands at 2 k-points): 3.3 min on 16 vCPUs (Intel Xeon).", "Our DFT code, r²SCAN single point (8 atoms, 60 k-points): 9 s on 4 vCPUs (AMD EPYC).", "Our DFT code, HSE06 single point with band energies (8 atoms, 100 k-points, bands at 2 k-points): 2.0 min on 16 vCPUs (Intel Xeon).", "Our DFT code, r²SCAN single point with band energies (8 atoms, 5×5×5 k-mesh, bands at 4 k-points): 28 s on 4 vCPUs (Intel Xeon).", "Our DFT code, r²SCAN DFPT Γ-point phonons, permittivity and Born charges with their ground state (8 atoms, 128 k-points, 432-point k-mesh for the density and further k-points of its own for the field's response): 2.2 min on 16 vCPUs (AMD EPYC).", "pydefect, finite-size charge corrections, 47 runs: 1 to 4 s each on 4 vCPUs, summing to 1.7 min.", "Its runs, timed or not, include those on the perfect crystal, and the semilocal search for the defect's structures."]}}